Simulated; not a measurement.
{"formula": "Co3OF5", "space_group": "Pmn2_1", "property": "relaxed structure and formation energy", "method": {"name": "r²SCAN+U (U = 2.3 eV on Co)", "program": "dft", "known_error": "On oxides and halides with a U in our tests, it missed measured formation enthalpies by 0.03 eV per atom and volumes by 1% on average. Its competing phases and elements may have used any of our builds. Put on one zero, their energies agreed within 0.13 meV per atom in nine of ten, but about one magnetic run in fifty ended in another state."}, "notes": ["A learned potential took the relaxation's first steps, and DFT finished it. No distortion of lower symmetry was looked for, except any that an order of spins or orbitals brings, so the crystal may be unstable against one.", "The hull is built from a list of measured and predicted phases of these elements, in the same method. Most of those were relaxed by a learned potential and then loosely by DFT, which in a few left the potential's cell as it was.", "The energies of the metals with a U, and of O₂, F₂ and Cl₂, each have a shift that is fitted to measured formation enthalpies.", "In our tests on fluorides of Cr and Co, the method favoured the metal's higher valence by about 0.2 eV per metal atom, which bears on the energy above the hull.", "A label such as Co1 counts that element's sites, in the structure's order.", "The formation energy is relative to Co's fitted energy, O₂'s fitted energy and F₂'s fitted energy.", "In our tests on five chlorides and bromides, the gap in r²SCAN with a U was up to 1.5 eV too narrow. We have tested no fluoride, whose gap may be several eV too narrow.", "r²SCAN+U can choose the wrong magnetic order, or give one to a crystal that really has none."], "caution": "Some of these results are doubtful; see the notes after them.", "values": {"formation_energy_eV_per_atom": -2.092, "energy_above_hull_meV_per_atom": 47, "band_gap_eV": 1.51, "gap_is_direct": false, "least_direct_gap_eV": 1.57, "density_g_per_cm3": 4.73, "volume_Å3_per_atom": 11.24, "magnetic_order": "antiferromagnetic", "kind_of_order_is_decided_in_this_method": false, "net_moment_μB_per_formula_unit": 0.0, "dimensions_of_bonding": 3, "is_polar": true, "nearest_neighbours_Å": {"Co–O": 1.74, "Co–F": 2.01}, "neighbours": {"Co1": "1 O at 1.74 Å and 5 F (2 at 2.02, 2 at 2.03 and 1 at 2.05 Å) [CoOF₅ octahedron, uneven bonds, angles 78 to 101°]", "Co2": "1 O at 1.98 Å and 5 F at 2.01 to 2.11 Å [CoOF₅ octahedron, angles 76 to 102°]", "O": "3 Co (1 at 1.74 and 2 at 1.98 Å)", "F1": "3 Co (1 at 2.05 and 2 at 2.11 Å)", "F2": "3 Co (1 at 2.01, 1 at 2.02 and 1 at 2.08 Å)", "F3": "3 Co (1 at 2.01, 1 at 2.03 and 1 at 2.06 Å)"}, "shortest_distances_of_other_pairs_Å": {"Co–Co": 3.02}, "lowest_mixture_of_other_formulas": [{"formula": "CoF2", "space_group": "P4_2/mnm", "share_of_atoms": 0.833, "formation_energy_eV_per_atom": -2.363, "structure_is_from": "the Materials Project"}, {"formula": "Co3O4", "space_group": "Fd-3m", "share_of_atoms": 0.13, "formation_energy_eV_per_atom": -1.309, "structure_is_from": "the Materials Project"}, {"formula": "O2", "share_of_atoms": 0.037}], "energy_above_that_mixture_meV_per_atom": 47}, "structure": {"cell": {"a": 9.417, "b": 4.652, "c": 4.616}, "sites": [["Co", "2a", 0, 0.2114, 0], ["Co", "4b", 0.1604, 0.7502, 0.4606], ["O", "2a", 0, 0.9448, 0.2656], ["F", "2a", 0, 0.5249, 0.6867], ["F", "4b", 0.1652, 0.0518, 0.7717], ["F", "4b", 0.1669, 0.4376, 0.161]], "relaxed_in": "r²SCAN+U (U = 2.3 eV on Co)", "before_relaxation": {"source": "a calculated one from the Materials Project", "space_group": "Pmn2_1", "cell": {"a": 9.526, "b": 4.714, "c": 4.718}, "sites": [["Co", "2a", 0, 0.2172, 0], ["Co", "4b", 0.1613, 0.7535, 0.4602], ["O", "2a", 0, 0.948, 0.2673], ["F", "2a", 0, 0.5332, 0.6823], ["F", "4b", 0.1648, 0.053, 0.7737], ["F", "4b", 0.1672, 0.4406, 0.1613]]}}, "notes_on_the_results": {"notes": ["Through its 1 O and 5 F, each Co shares edges with 2 Co, and corners with 8 Co (Co–O/F–Co 127 to 134°).", "Another structure of this formula, one from the Materials Project in space group Amm2, lies 3 meV per atom below the crystal, which counts as a tie, and has nearly the same volume.", "Occupations of the d shells' natural orbitals, out of 1 for each spin, with U = 2.3 eV on Co: Co1, majority 1.00 × 4, 0.99 and minority 1.00, 0.31, 0.27, 0.25, 0.11; Co2, majority 1.00, 0.99 × 3, 0.97 and minority 1.00 × 2, 0.12, 0.08, 0.04.", "The electrons with a U may settle in several states, and this is the lowest that a search found in this cell.", "The band gap is indirect, from the zone-boundary point k = (0.5, 0, 0) to a point near k = (0.5, 0.27, 0.23). The least direct gap lies at the zone-boundary point k = (0.5, 0, 0.5). Here k is in the reciprocal axes of the conventional cell."]}, "run_times": {"relaxation_and_ground_state": ["The learned potential PET-OMat, first guess at the structure, which DFT may not use (18 atoms): 9 s on 4 vCPUs (AMD EPYC).", "r²SCAN+U single point, 18 runs: from 11 s (18 atoms, 48 k-points, light settings) to 68 s (36 atoms, 24 k-points, spin-polarised, light settings) on 4 vCPUs, summing to 12 min.", "r²SCAN+U single point, 8 runs (18 atoms, spin-polarised): from 13 s (48 k-points, light settings) to 67 s (180 k-points) on 16 vCPUs, summing to 3.2 min.", "r²SCAN+U search for the lowest filling of the orbitals, 2 runs (18 atoms, 18 k-points, spin-polarised, light settings): 91 s to 14 min each on 4 vCPUs (AMD EPYC).", "r²SCAN+U relaxation, 5 runs (spin-polarised): from 25 s (18 atoms, 48 k-points, 7 steps) to 61 s (36 atoms, 24 k-points, 7 steps) on 16 vCPUs (AMD EPYC), summing to 3.6 min.", "r²SCAN+U single point with band energies, 3 runs (18 atoms, 180 k-points, spin-polarised): from 33 s (bands at 55 k-points) to 48 s (bands at 20 k-points) on 16 vCPUs, summing to 2.1 min.", "Together these used 4.2 vCPU-hours."]}}